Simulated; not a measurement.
{"formula": "LaBi3Te6", "space_group": "P2_1/m", "property": "point defect", "of": {"defect": "La vacancy"}, "method": {"name": "r²SCAN+rVV10 supercell at one k-point, searched from several starting structures in PBEsol, corrected for its size, and set against HSE06's band edges", "program": "VASP 6.6.1, with our DFT code for the band edges and the permittivity, and pydefect 0.10.1 for the correction"}, "notes": ["Charges from +1 to −3 were calculated, in a supercell of 60 atoms whose images lie 13.1 Å apart. There, at one mean-value k-point, away from Γ, VASP relaxed 37 defect structures with PBEsol, and then, with r²SCAN+rVV10, the best at each charge that the defect held. A relaxation stops, often at its first step in the second functional, once it is predicted to gain under 4 meV more in the first or 8 meV in the second, and that gain is counted. One that runs out of steps may have up to 50 meV left. The size correction (after Kumagai and Oba) uses a static permittivity of 25 to 43 by axis.", "At a charge of −1 or above, the vacancy's holes can bond the anions around it in many ways. So further starting structures brought those anions together, or moved one towards the empty site. The most promising new structures, if any, were also relaxed in r²SCAN+rVV10, and count where it finds them clearly lower. A still lower one isn't ruled out.", "The remaining notes are on the crystal's structure and ground state.", "The ground state's band edges weren't searched for again with spin–orbit coupling, so its gap with that may be too wide. The ground state's two gaps alone don't show whether spin–orbit coupling has inverted the bands.", "Without spin–orbit coupling, the gap in r²SCAN+rVV10 of a compound of Pb, Bi or Po can be far wider than the real one, as it is in PbTe and Bi₂Te₃.", "With spin–orbit coupling a gap in r²SCAN+rVV10 is usually too narrow, unless the bands are inverted, so it needn't be nearer the real one than the gap without."], "caution": "Some of these results are doubtful; see the notes after them.", "structure": {"cell": {"a": 13.141, "b": 4.403, "c": 13.132, "beta": 110.34}, "sites": [["La", "2e", 0.1959, 0.25, 0.0437], ["Bi", "2e", 0.3423, 0.25, 0.4501], ["Bi", "2e", 0.6028, 0.25, 0.1483], ["Bi", "2e", 0.9598, 0.25, 0.6953], ["Te", "2e", 0.1217, 0.25, 0.4759], ["Te", "2e", 0.2342, 0.25, 0.8005], ["Te", "2e", 0.5626, 0.25, 0.3862], ["Te", "2e", 0.6011, 0.25, 0.9201], ["Te", "2e", 0.7577, 0.25, 0.7478], ["Te", "2e", 0.9721, 0.25, 0.1081]], "relaxed_in": "r²SCAN+rVV10", "starting_structure": "a calculated one from the Alexandria database"}, "values": {"host_band_gap_eV": 1.13, "stable_charges": [1, -1, -3], "further_charges_may_be_stable": true, "transition_levels": [{"charges": "+1/-1", "above_valence_band_eV": 0.06, "below_conduction_band_eV": 1.07}, {"charges": "-1/-3", "above_valence_band_eV": 0.3, "below_conduction_band_eV": 0.83}], "formation_energy_with_fermi_level_at_valence_band_top_eV": {"+1": 1.82, "-1": 1.93, "-2": 2.43, "-3": 2.53}, "formation_energy_with_fermi_level_in_mid_gap_eV": 0.84, "growth_for_these_energies": {"favours_the_defect": "most", "chemical_potentials_from_elements_at_0_K_eV": {"La": -4.09}, "in_equilibrium_with": ["the phases into which the crystal would decompose, in its place", "solid Bi₄Te₃ from the Materials Project", "solid Bi₂Te₃ from the Materials Project", "solid La₆Te₁₁ from our own calculations"]}, "capture_of_a_carrier": {"charge_before": -1, "captures": "electron", "zero_phonon_line_eV": 0.63, "relaxation_energy_eV": 0.56, "mean_phonon_energy_meV": 11, "huang_rhys_factor": 50.0, "classical_barrier_to_nonradiative_capture_eV": 0.0, "emission_peak_if_radiative_eV": null, "emission_width_at_300_K_eV": null}}, "ground_state": {"method": "r²SCAN+rVV10", "program": "our DFT code", "energy_above_hull_meV_per_atom": 27, "magnetic_order": "none"}, "notes_on_the_results": {"notes": ["Aligned by the mean electrostatic potential, HSE06's valence-band top lies 0.15 eV below r²SCAN+rVV10's, and its conduction-band bottom 0.08 eV above r²SCAN+rVV10's, whose gap is 0.90 eV with the supercell's settings. These values leave out spin–orbit coupling, which narrows the ground state's gap by 0.79 eV. Unless it is said below, a deep level stays put while those edges move, so its depth changes by that edge's shift.", "The level (+1/−1) takes more than one electron at once, but there the charge 0 lies 0.05 eV higher by a hydrogen-like estimate, so near that a negative U isn't shown. The level (−1/−3) takes more than one electron at once (negative U), and there the charge −2 lies 0.20 eV higher.", "At a charge of −3, its 8 nearest Te (at first 3.26 to 3.40 Å away) move by up to 0.4 Å outwards. At a charge of −1, its 8 nearest Te (at first 3.26 to 3.40 Å away) move by up to 0.4 Å outwards and 0.6 Å inwards, and two Te have formed a bond of 2.85 Å. At a charge of +1, one Te atom nearby moves 2.5 Å towards the site, and then has 3 Te at 2.82 to 3.06 Å.", "These energies put the crystal 27 meV per atom above its competing phases of other formulas, which is within the functional's error, so it is taken as level with them, which narrows the chemical potentials' range or fixes them.", "At a charge of −1 the defect can capture an electron from the conduction-band bottom, which frees 0.63 eV. The atoms then move, by 10.6 amu^½ Å in mass-weighted distance, and give 0.56 eV to phonons, so the emission peaks at 0.06 eV. Of that relaxation, 0.04 eV is the correction for the cell's size, mostly for the ions' polarisation beyond it. The motion and its forces are only those within the cell. By the forces that set off that motion, the phonons' mean energy is 11 meV, and so the Huang–Rhys factor is 50. That makes the band 0.19 eV wide at half its height in the cold, and 0.41 eV at 300 K. The two states' parabolas cross 0.00 eV up, which is the classical barrier to capture without light. Any error in HSE06's gap passes into these energies. This capture is at the level (−1/−2), 0.50 eV above the valence-band top and 0.63 eV below the conduction-band bottom. That isn't among the levels above, since the state at a charge of −2 misses being stable by 0.20 eV where it comes nearest. In that state, with one unpaired electron, its 8 nearest Te (at first 3.26 to 3.40 Å away) move by up to 0.4 Å outwards and 0.1 Å inwards. Stiff modes rule the phonons' mean energy, so the Huang–Rhys factor is a lower bound. By these energies so much of what the capture frees goes to phonons that it would hardly give light, so its peak and width are only for information. In our tests in GaN, this method's emission peaks were 0.15 to 0.9 eV too low.", "With the Fermi level less than 0.28 eV below the conduction-band bottom its energy is below zero, so it would form until it had pushed the Fermi level back.", "The level (+1/−1) lies so near the valence-band top that the charge +1 may not be stable. Only the nearest neighbours are listed, so longer bonds may be left out."], "on_the_method": {"known_error": "This sort of defect wasn't checked systematically, but donors' levels deeper than 0.1 eV were 0.4 eV from measured ones on average, and anion vacancies' 0.6 eV; formation energies were 0.5 eV off for Schottky and Frenkel pairs, nearly all in halides, and a like calculation of neutral oxygen vacancies was 0.8 eV off."}}, "run_times": {"this_property": ["Our DFT code, r²SCAN single point (20 atoms, 18 k-points): 17 s on 4 vCPUs (AMD EPYC).", "Our DFT code, r²SCAN single point (20 atoms, 56 k-points): 16 s on 16 vCPUs (AMD EPYC).", "Our DFT code, r²SCAN single point with band energies, 4 runs (20 atoms): from 13 s (36 k-points, bands at 4 k-points) to 28 s (18 k-points, bands at 45 k-points) on 16 vCPUs (AMD EPYC), summing to 90 s.", "Our DFT code, HSE06 single point with band energies (20 atoms, 18 k-points, bands at 3 k-points): 6.2 min on 32 vCPUs (AMD EPYC).", "Our DFT code, r²SCAN DFPT Γ-point phonons, permittivity and Born charges with their ground state (20 atoms, 36 k-points, 256-point k-mesh for the field's response in a reduced basis): 54 min on 16 vCPUs (AMD EPYC).", "Our DFT code, r²SCAN DFPT permittivity and Born charges with their ground state (20 atoms, 140 k-points, further k-points of its own for the field's response): 6.6 min on 16 vCPUs (AMD EPYC).", "pydefect, finite-size charge corrections, 45 runs: 2 to 3 s each on 4 vCPUs (Intel Xeon), summing to 95 s.", "Its runs, timed or not, include those on the perfect crystal, and any on an element, but not those behind its hull of competing phases."]}}